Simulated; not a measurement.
{"formula": "Ba3SrSn2O6", "space_group": "P-3m1", "property": "Seebeck coefficient against doping and temperature", "of": {"carriers": "holes"}, "method": {"name": "Boltzmann equation at a constant relaxation time, on HSE06's bands with spin–orbit coupling, as our own script fitted them to its levels and r²SCAN's", "program": "The DFT code and BoltzTraP2 26.3.1", "known_error": "In our only tests with gaps over 1 eV in r²SCAN, on three oxides and TiCoSb, whose gaps reach 2.2 eV, it fell short of all 14 measured coefficients, typically by a third."}, "notes": ["BoltzTraP2 interpolated the bands from 77 k-points that symmetry leaves distinct, and misses further points near the edges by about 1 meV.", "Each mass is that of one parabolic band with as many holes and the same conductivity or Seebeck coefficient.", "The values without an axis are for grains of all orientations side by side.", "While one sign of carrier conducts, the coefficient depends on how the relaxation time changes with energy, and not on its length. The second set of values has scattering in proportion to the density of states, which in doped crystals missed measurements by more, nearly always falling short, and sometimes had the wrong sign.", "The highest power factor is sought among the dopings of 10¹⁷ to 10²¹ per cm³ that give the coefficient the carriers' own sign, and leave the Fermi level within 0.5 eV of the gap.", "Doping only moves the Fermi level in the static crystal's bands, which is crude at 10²¹ per cm³. Phonon drag and polarons are left out, and whether the crystal can be so doped or so heated isn't calculated.", "The remaining notes are on the crystal's structure and ground state.", "The gap in r²SCAN is typically 20 to 30% too narrow, by our tests."], "values": {"net_doping_per_cm3": [1e+18, 1e+19, 1e+20, 1e+21], "seebeck_coefficient_microvolt_per_K": {"300 K": [476, 282, 115, 33], "600 K": [577, 380, 195, 70], "900 K": [642, 444, 253, 102]}, "seebeck_coefficient_with_scattering_by_density_of_states_microvolt_per_K": {"300 K": [417, 224, 64, -16], "600 K": [506, 310, 125, -1], "900 K": [564, 366, 174, 23]}, "seebeck_coefficient_by_axis_microvolt_per_K": {"a": {"300 K": [477, 283, 116, 40], "600 K": [579, 382, 198, 74], "900 K": [644, 447, 256, 101]}, "c": {"300 K": [471, 276, 109, -23], "600 K": [562, 365, 178, 41], "900 K": [625, 428, 237, 109]}}, "conductivity_over_relaxation_time_1e18_per_ohm_m_s": {"300 K": [0.032, 0.31, 2.8, 16], "600 K": [0.026, 0.26, 2.4, 14], "900 K": [0.02, 0.2, 1.9, 13]}, "conductivity_over_relaxation_time_by_axis_1e18_per_ohm_m_s": {"a": {"300 K": [0.04, 0.39, 3.6, 21], "600 K": [0.033, 0.33, 3.0, 19], "900 K": [0.026, 0.26, 2.5, 17]}, "c": {"300 K": [0.016, 0.15, 1.3, 4.8], "600 K": [0.012, 0.12, 1.0, 4.4], "900 K": [0.0086, 0.086, 0.79, 4.4]}}, "fermi_level_below_the_valence_band_top_eV": {"300 K": [-0.08, -0.02, 0.07, 0.27], "600 K": [-0.22, -0.1, 0.04, 0.25], "900 K": [-0.39, -0.21, -0.02, 0.23]}, "conductivity_mass_in_electron_masses": {"300 K": [0.89, 0.9, 1.0, 1.8], "600 K": [1.1, 1.1, 1.2, 2.0], "900 K": [1.4, 1.4, 1.5, 2.2]}, "seebeck_mass_in_electron_masses": {"300 K": [0.88, 0.88, 0.92, 1.1], "600 K": [0.95, 0.96, 0.99, 1.2], "900 K": [1.1, 1.1, 1.1, 1.2]}, "highest_power_factor_over_relaxation_time_1e10_W_per_m_K2_s": {"300 K": 3.8, "600 K": 9.6, "900 K": 15}, "doping_at_that_power_factor_per_cm3": {"300 K": 7e+19, "600 K": 2e+20, "900 K": 4e+20}, "seebeck_coefficient_at_that_power_factor_microvolt_per_K": {"300 K": 138, "600 K": 146, "900 K": 156}, "gap_of_these_bands_eV": 2.7}, "structure": {"cell": {"a": 6.256, "c": 7.099}, "sites": [["Ba", "1a", 0, 0, 0], ["Ba", "2d", "1/3", "2/3", 0.3818], ["Sr", "1b", 0, 0, 0.5], ["Sn", "2d", "1/3", "2/3", 0.8617], ["O", "6i", 0.1772, 0.8228, 0.7043]], "relaxed_in": "r²SCAN", "starting_structure": "a calculated one from the Alexandria database"}, "ground_state": {"method": "r²SCAN", "program": "dft", "energy_above_hull_meV_per_atom": 14, "magnetic_order": "none"}, "notes_on_the_results": {"notes": ["The bands are r²SCAN's, corrected by a fit to HSE06's own levels at 38 k-points. Near the edges the fit misses a point that is left out of it by about 1 meV, on average.", "The bands have a gap of 2.70 eV, against a gap of 2.28 eV in r²SCAN with spin–orbit coupling.", "Within 0.3 eV of their top, the valence bands have maxima at Γ (one valley)."]}, "run_times": {"this_property": ["r²SCAN+SOC single point with band energies, 4 runs (12 atoms, 4×4×4 k-mesh): from 11 s (bands at 6 k-points) to 36 s (bands at 27 k-points) on 16 vCPUs (Intel Xeon), summing to 95 s.", "Gaussian-process model of a hybrid's correction to the bands, 3 runs: 1 to 2 s each on 4 vCPUs, summing to 4 s.", "HSE06+SOC single point with band energies, 2 runs (12 atoms, 18 k-points, light settings): 2.4 min (bands at 18 k-points) and 3.6 min (bands at 14 k-points) on 16 vCPUs (Intel Xeon).", "BoltzTraP2, band interpolation and Boltzmann transport (12 atoms, 4 bands, 77 irreducible k-points): 4 s on 4 vCPUs (AMD EPYC).", "BoltzTraP2, band interpolation and search for valleys (12 atoms, 4 bands, 77 irreducible k-points): 3 s on 4 vCPUs (AMD EPYC).", "Together these used 2.0 vCPU-hours."]}}